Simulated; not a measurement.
{"formula": "Ag7SiF12", "space_group": "R-3", "property": "lattice thermal conductivity", "of": {"temperature_K": 300}, "method": {"name": "harmonic phonons by finite displacements in r²SCAN", "program": "Our DFT code for the forces and phonopy 4.13 for the interpolation, with our own scripts for the force constants and sums", "known_error": "In our tests of r²SCAN, 11 of 136 crystals with a measured structure had an imaginary mode, and in 7 crystals whose lowest mode was at 20i to 73i cm⁻¹, VASP's lay within 9 cm⁻¹ of it."}, "notes": ["The electrons are smeared by 0.15 eV, which weakens any anomaly that comes from the Fermi surface.", "The k-points can move a metal's low modes far: in our tests a denser mesh raised one by half in one metal, and made a large imaginary one real in another.", "The spectrum is that of this magnetic state, and weak moments that the real metal lacks could hide an instability.", "Wavevectors q are in the reciprocal axes of the conventional cell. After ≡ comes the shortest equivalent one.", "The remaining notes are on the crystal's structure and ground state.", "Without a U, r²SCAN can turn an insulating oxide or halide with moments into a metal.", "r²SCAN can give a metal moments that are too large, or that the real one lacks, and can choose the wrong order."], "caution": "Some of these results are doubtful; see the notes after them.", "values": {"conductivity_W_per_m_K": null}, "structure": {"cell": {"a": 12.475, "c": 6.453}, "sites": [["Ag", "3a", 0, 0, 0], ["Ag", "18f", -0.0059, 0.4235, 0.1749], ["Si", "3b", 0, 0, 0.5], ["F", "18f", 0.0149, 0.1169, 0.6545], ["F", "18f", 0.0611, 0.4373, 0.7884]], "relaxed_in": "r²SCAN", "starting_structure": "a calculated one from the Alexandria database"}, "ground_state": {"method": "r²SCAN", "program": "our DFT code", "energy_above_hull_meV_per_atom": 69, "magnetic_order": "ferromagnetic", "kind_of_order_is_decided_in_this_method": false}, "notes_on_the_results": {"notes": ["No conductivity was calculated, since the Boltzmann equation needs every phonon to be real.", "The imaginary modes weren't calculated again with more k-points, although too few can make one where the bands are steep.", "There are imaginary modes at 4 of the 4 wavevectors that were calculated. The lowest calculated mode is 43i cm⁻¹ at q = (0, 1/2, 1) ≡ (1/2, 1/2, 0). It has 84% of its kinetic energy on Ag and 15% on F, and moves the atoms mostly perpendicular to c. Ag moves furthest. So in r²SCAN the crystal would distort at 0 K, but that functional can invent such a mode in a magnetic metal. In our test it gave a stable ferromagnet (hcp Co) a mode of about 250i cm⁻¹ in two codes, where PBEsol has a real one at 266 cm⁻¹.", "The remaining notes are on the crystal's structure and ground state.", "The magnetic order is undecided, since the lowest states are too close to rank with confidence.", "The ground state's Fermi level lies about 0.3 eV below a gap of about 1.0 eV, with 1 hole between them for every 20 atoms."]}, "run_times": {"this_property": ["Our DFT code, r²SCAN single point, 97 runs (spin-polarised): from 29 s (20 atoms, 6×6×6 k-mesh) to 5.7 min (40 atoms, 108 k-points) on 16 vCPUs (AMD EPYC), summing to 6.3 h.", "phonopy, phonon spectrum and thermal properties from given force constants (20 atoms): 4 s on 4 vCPUs (AMD EPYC).", "phonopy, phonon density of states from given force constants (20 atoms): 3 s on 4 vCPUs (AMD EPYC).", "Together these used 100 vCPU-hours."]}}